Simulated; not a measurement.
{"formula": "Cu(OH)F", "space_group": "P2_1/c", "property": "dielectric response", "method": {"name": "r²SCAN+rVV10 finite displacements for the vibrations and the Born charges, by forces and Berry phases, and HSE06 perturbation theory for the electronic permittivity, at 0 K, in its magnetic order", "program": "dft", "known_error": "In our tests of this method on magnetic insulators in which HSE06 gave a value, most of them with a U, the electronic permittivity was typically 5% from the measured one (12 crystals, whose mean errors reached 10%), and the static one typically 7% (15, many measured at room temperature, whose mean errors reached 21%), but no tested crystal was molecular or hydrogen-bonded or was made of layers or chains."}, "notes": ["Perturbation theory here doesn't take r²SCAN with spin, so the electronic permittivity is HSE06's, on the same structure.", "Harmonic stretches of bonds to H lie several per cent above the real ones.", "Any group that turns in the real crystal, and would add to the static permittivity, is held here in one orientation.", "The indices and the reflectance, at normal incidence, hold well below the gap and above the vibrations, and the polarisability is by Clausius and Mossotti's relation. A single permittivity is a mean over directions, and the single index and the reflectance follow from the mean electronic permittivity. The principal indices are listed lowest first, and the birefringence is their spread.", "Tensors have x along a and y in the plane of a and b, and a Born tensor is that of the atom at its site's listed position, with a row for each direction of the field.", "The listed frequencies are harmonic, at Γ and transverse, with each degenerate set given once. Stability away from Γ wasn't calculated.", "The remaining notes are on the crystal's structure and ground state.", "Without a U, the gap in r²SCAN+rVV10 of a compound with moments on an open d shell can be several times too narrow.", "r²SCAN+rVV10 can choose the wrong magnetic order, or give one to a crystal that really has none."], "caution": "Some of these results are doubtful; see the notes after them.", "structure": {"cell": {"a": 5.039, "b": 6.309, "c": 5.291, "beta": 113.61}, "sites": [["Cu", "4e", 0.01, 0.1208, 0.2428], ["O", "4e", 0.174, 0.6383, 0.6613], ["H", "4e", 0.3891, 0.6368, 0.7494], ["F", "4e", 0.2722, 0.1127, 0.6275]], "relaxed_in": "r²SCAN+rVV10", "starting_structure": "a measured one from the Crystallography Open Database"}, "values": {"static_permittivity": 6.01, "electronic_permittivity": 2.75, "ionic_permittivity": 3.26, "refractive_index": 1.66, "principal_refractive_indices": [1.596, 1.678, 1.697], "birefringence": 0.101, "reflectance_below_the_gap": 0.061, "electronic_polarisability_Å3_per_formula_unit": 3.39, "static_permittivity_tensor": [[6.49, 0, -0.1], [0, 6.72, 0], [-0.1, 0, 4.82]], "electronic_permittivity_tensor": [[2.56, 0, -0.06], [0, 2.82, 0], [-0.06, 0, 2.87]], "born_charges_e": [{"site": "Cu", "mean": 1.86, "tensor": [[1.42, -0.12, -0.21], [-0.35, 2.06, 0.03], [-0.29, 0.04, 2.11]]}, {"site": "O", "mean": -1.27, "tensor": [[-1.35, 0.12, -0.08], [0.03, -1.3, -0.04], [-0.06, -0.11, -1.17]]}, {"site": "H", "mean": 0.66, "tensor": [[1.36, -0.04, 0.52], [-0.03, 0.19, -0.04], [0.59, -0.07, 0.44]]}, {"site": "F", "mean": -1.25, "tensor": [[-1.44, -0.1, -0.23], [-0.05, -0.95, 0.03], [-0.24, 0.01, -1.37]]}], "infrared_active_frequencies_cm-1": [116, 149, 170, 178, 226, 245, 250, 333, 396, 428, 435, 464, 472, 488, 531, 988, 992, 1052, 1060, 3164, 3165], "permittivity_that_each_adds": [0.0, 0.65, 0.32, 0.12, 0.88, 0.07, 0.1, 0.28, 0.0, 0.04, 0.36, 0.1, 0.06, 0.08, 0.01, 0.03, 0.03, 0.01, 0.0, 0.0, 0.11], "other_optical_frequencies_cm-1": [111, 122, 130, 165, 177, 197, 218, 228, 240, 251, 305, 365, 424, 446, 479, 479, 527, 531, 1011, 1022, 1043, 1084, 3165, 3166], "highest_polar_longitudinal_frequency_cm-1": 3372}, "ground_state": {"method": "r²SCAN+rVV10", "program": "dft", "energy_above_hull_meV_per_atom": 5, "magnetic_order": "antiferromagnetic"}, "notes_on_the_results": {"notes": ["Light that passes straight through the layers has indices of 1.678 and 1.691, which differ by 0.013.", "For a field straight across the layers the static permittivity is 6.15. Of the 3.26 that the ions add to the mean permittivity, 0.88 comes from the vibration at 226 cm⁻¹ (kinetic energy 64% F and 35% Cu), 0.65 from that at 149 cm⁻¹ (51% Cu and 42% F) and 0.36 from that at 435 cm⁻¹ (46% O, 27% F and 23% Cu). The polar vibrations' mean frequency, weighted by what each adds and taken over inverse squares, is 216 cm⁻¹.", "The lowest optical vibration's kinetic energy is 83% Cu, and the highest one's 94% H.", "Where the gap without exact exchange is narrow or closed, as it is here, HSE06's electronic permittivity can be far off.", "The structure's symmetry forbids piezoelectricity.", "For comparison, the crystal was relaxed again and calculated wholly in PBEsol, with a U of 7 eV on Cu, without dispersion forces. Its volume there is 0.4% larger. Its gap on the k-mesh is then 2.29 eV. That gives a mean electronic permittivity of 3.24 and a static one of 6.76, with the lowest vibration at 110 cm⁻¹. That relaxation, and any run in PBEsol with phonons or Berry phases, count in this record's times, but not in its values.", "The remaining notes are on the crystal's structure and ground state.", "The crystal lies 5 meV per atom above another structure of this formula, one from our own calculations in space group P2_12_12_1."]}, "run_times": {"this_property": ["r²SCAN+rVV10 finite-difference Γ-point phonons with their ground state (16 atoms, 120 k-points, spin-polarised): 6.7 min on 16 vCPUs (AMD EPYC).", "r²SCAN+rVV10 single point with Berry-phase polarisation, 25 runs (16 atoms, 180 k-points, spin-polarised): 14 to 27 s each on 16 vCPUs (AMD EPYC), summing to 8.9 min.", "HSE06 single point (16 atoms, 32 k-points, spin-polarised): 51 s on 16 vCPUs (AMD EPYC).", "HSE06 DFPT permittivity and Born charges with their ground state (16 atoms, 32 k-points, further k-points of its own for the field's response, spin-polarised): 5.7 min on 16 vCPUs (AMD EPYC).", "PBEsol+U single point, 4 runs (16 atoms, spin-polarised): from 12 s (45 k-points, light settings) to 20 s (60 k-points) on 4 vCPUs (AMD EPYC), summing to 64 s.", "PBEsol+U search for the lowest filling of the orbitals, 2 runs (16 atoms, 20 k-points, spin-polarised, light settings): 11 to 15 s each on 4 vCPUs (AMD EPYC).", "PBEsol+U relaxation, 2 runs (16 atoms, spin-polarised): 20 s (60 k-points, 8 steps) and 22 s (240 k-points, 2 steps) on 16 vCPUs (AMD EPYC).", "PBEsol+U single point with band energies, 2 runs (16 atoms, 240 k-points, spin-polarised): 18 s (bands at 32 k-points) and 28 s (bands at 148 k-points) on 16 vCPUs (AMD EPYC).", "PBEsol+U DFPT Γ-point phonons, permittivity and Born charges with their ground state (16 atoms, 120 k-points, further k-points of its own for the field's response, spin-polarised): 1.8 min on 16 vCPUs (AMD EPYC).", "Together these used 6.9 vCPU-hours."]}}